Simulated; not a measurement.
{"formula": "NiTa2O6", "space_group": "P4_2/mnm", "property": "surface energy and band edges", "of": {"face": "(0 0 1)", "termination": "half a plane of NiO2, with TaO2 at 1.57 Å beneath it as cut"}, "method": {"name": "r²SCAN+U (U = 2.4 eV on Ni) on a slab", "program": "dft", "known_error": "Magnets with a gap are untested, and on ten faces of other crystals ionisation energies were on average 0.8 eV too low in r²SCAN and 0.4 eV off in HSE06, and up to 1.7 and 1.1 too low. No slab in those tests had a U."}, "notes": ["The slab was started in the crystal's magnetic order, and no other was tried at the face.", "The band edges are the crystal's own, and leave out the face's states in the gap.", "The moments are sizes, for each element's outermost atoms, however deep those lie. Each is within a sphere whose radius is about 0.4 of its atom's shortest bond, so a change in that bond at the face changes the value by that alone.", "The cut leaves half of one plane on each side, and a face that ends in a whole plane can have very different values.", "The cut breaks 8.9 Ni–O (2.09 Å) and 8.9 Ta–O (1.99 Å) bonds per nm², for the two new faces together.", "With a U, the d or f electrons at a face may have several states, and no other was sought.", "The slab is bare and stoichiometric. A learned potential (PET-OMat) chose its cut and starting positions, from which r²SCAN+U relaxed it, with its middle held. A reconstruction may have been missed.", "The values leave out spin–orbit coupling.", "The remaining notes are on the crystal's structure and ground state.", "In our tests on oxides of divalent Mn or Ni, the gap in r²SCAN with a U was mostly too narrow, by up to 1.8 eV.", "r²SCAN+U can choose the wrong magnetic order, or give one to a crystal that really has none."], "values": {"surface_energy_J_per_m2": 1.52, "ionisation_energy_eV": 6.6, "electron_affinity_eV": 3.23, "gap_at_face_eV": 3.08, "empty_surface_states_below_conduction_bottom_eV": 0.3, "tensile_surface_stress_averaged_over_directions_N_per_m": -0.1, "outer_atoms_move_out_from_slab_middle_A": {"Ni": -0.22, "O": -0.15}, "moment_within_spheres_of_topmost_atoms_μB": {"Ni": 1.64}, "their_moment_within_spheres_in_the_crystal_μB": {"Ni": 1.71}}, "structure": {"cell": {"a": 4.73, "c": 9.114}, "sites": [["Ni", "2a", 0, 0, 0], ["Ta", "4e", 0, 0, 0.3314], ["O", "4f", 0.31, 0.31, 0], ["O", "8j", 0.2971, 0.2971, 0.3255]], "relaxed_in": "r²SCAN+U (U = 2.4 eV on Ni)", "starting_structure": "a measured one from the Crystallography Open Database", "slab": {"atoms": 108, "thickness_A": 27.3, "surface_cell": {"a": 4.73, "b": 9.46, "gamma": 90.0}}}, "ground_state": {"method": "r²SCAN+U", "program": "dft", "energy_above_hull_meV_per_atom": 0, "magnetic_order": "antiferromagnetic"}, "notes_on_the_results": {"notes": ["A calculation of the band edges in HSE06 failed."]}, "run_times": {"this_property": ["The learned potential PET-OMat, first guess at the structure, which DFT may not use (36 atoms): 12 s on 4 vCPUs (AMD EPYC).", "The learned potential PET-OMat, screening and relaxations of candidate slabs, 4 runs: from 63 s (at most 96 atoms, 1 face) to 11 min (at most 200 atoms, 9 faces) on 16 vCPUs, summing to 16 min.", "r²SCAN+U relaxation in a fixed cell, 2 runs (4 k-points, spin-polarised, cell with vacuum): 30 min (216 atoms, 8 steps) and 38 min (144 atoms, 5 steps) on 32 vCPUs (AMD EPYC).", "r²SCAN+U relaxation in a fixed cell, 4 runs (8 k-points, spin-polarised, cell with vacuum): from 11 min (72 atoms, 6 steps) to 61 min (108 atoms, 6 steps) on 16 vCPUs, summing to 1.8 h.", "r²SCAN+U single point, 3 runs (spin-polarised, cell with vacuum): from 13 min (108 atoms, 15 k-points) to 26 min (216 atoms, 6 k-points) on 32 vCPUs, summing to 60 min.", "r²SCAN+U single point, 9 runs (spin-polarised): from 21 s (36 atoms, 48 k-points) to 14 min (108 atoms, 15 k-points, cell with vacuum) on 16 vCPUs, summing to 31 min.", "r²SCAN+U single point with band energies, out of memory (216 atoms, 6 k-points, bands at 12 k-points, spin-polarised, cell with vacuum): 36 min on 32 vCPUs (Intel Xeon).", "HSE06 single point with band energies (36 atoms, 12 k-points, bands at 3 k-points, spin-polarised): 5.4 min on 16 vCPUs (AMD EPYC).", "r²SCAN+U single point with band energies (36 atoms, 12 k-points, bands at 1 k-point, spin-polarised): 82 s on 4 vCPUs (AMD EPYC).", "r²SCAN+U single point with band energies, 2 runs (108 atoms, 15 k-points, spin-polarised, cell with vacuum): 24 min (bands at 18 k-points) and 38 min (bands at 22 k-points) on 32 vCPUs (Intel Xeon).", "r²SCAN+U single point with band energies (36 atoms, 45 k-points, bands at 1 k-point, spin-polarised): 32 s on 16 vCPUs (Intel Xeon).", "HSE06 single point (144 atoms, 2 k-points, spin-polarised, cell with vacuum): 4.6 h on 32 vCPUs (Intel Xeon).", "HSE06 single point, unfinished, 2 runs (72 atoms, 6 k-points, spin-polarised, cell with vacuum): 6.0 h each on 16 vCPUs (AMD EPYC).", "Together these used 504 vCPU-hours.", "These runs were for 3 cuts of its faces together."]}}